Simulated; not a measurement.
{"material": "amorphous Ta₈₁Hf₁₃Ge₆ oxide", "family": "optical oxide films and glasses", "design": {"base": "Ta", "second": "Hf", "second_percent": 13, "third": "Ge", "third_percent": 6, "fourth": null, "fourth_percent": 0}, "nominal_atomic_percent": {"Ge": 1.76, "Hf": 3.82, "O": 70.63, "Ta": 23.79}, "method": "One cell of this glass, which learned potentials quenched from the melt and DFT then relaxed. One cell's values scatter about the glass's. Springs kept the hot anions from pairing. So fast a quench leaves more disorder than a real glass has, and the composition may really crystallise or unmix. VASP then calculated the cells in r²SCAN+rVV10 at one k-point, without spin. A cell counts as relaxed if no force is over 0.15 eV/Å. A learned potential proposes how the ions follow a strain or a field, and directions in which it slides are pinned. That can leave one cell's modulus a fifth too high. The moduli are Voigt's averages, an upper bound. Neighbours are counted within 1.32 times the cation's usual distance to its three nearest anions, and their means are over the cations. The mean bond length averages each kind of bond's median. The formation energy is from the elements' crystals and molecules, whose runs had their own cutoff and k-meshes, with no correction. The electrons' responses are plain r²SCAN's. The spectrum is of independent electrons on a finer mesh, with the empty bands raised by HSE06's shift. Tauc's line is fitted where α is 30,000 to 200,000 per cm, and no gap is given where it ends well below the cells' lowest transitions. The index is at 633 nm, from ε∞ in a finite field, with that spectrum's dispersion.", "check_against_measurements": {"summary": "Against measurements on dense films and bulk glasses of oxides and oxynitrides, this method's mean error, and its root-mean-square error in a change, were: density 1% low and 5% (45 cases); Young's modulus 18% low and 21% (29 cases); index 1% high and 3% (34 cases); dielectric constant κ 3% low and 37% (76 cases); Tauc gap 13% low and 23% (31 cases, and 1 with no value). Over amorphous materials of all sorts, they were 1% high and 2% for 50 bond lengths, and 1% high and 13% for 53 coordination numbers. No formation energy or thermal conductivity was compared.", "properties": {"density": {"bar": "met", "least_change_taken_as_resolved": "12%"}, "Young's modulus": {"bar": "missed, with an error in a change of 21% (23% among films), against a bar of 11% and 64% for predicting no change", "least_change_taken_as_resolved": "26%"}, "refractive index": {"bar": "missed, with an error in a change of 4.1% among films, against a bar of 3.5% and 19% for predicting no change", "least_change_taken_as_resolved": "7%"}, "dielectric constant κ": {"bar": "missed, with an error in a change of 37% (45% among films), against a bar of 15% and 90% for predicting no change", "least_change_taken_as_resolved": "57%"}, "Tauc gap": {"bar": "missed, with an error in a change of 23%, against a bar of 9% and 39% for predicting no change", "least_change_taken_as_resolved": "26%"}, "mean bond length": {"bar": "missed, with an error in a change of 2.7% among films, against a bar of 2% and 22% for predicting no change", "least_change_taken_as_resolved": "4%"}, "mean coordination number": {"bar": "missed, with an error in a change of 13% (15% among films), against a bar of 10% and 69% for predicting no change", "least_change_taken_as_resolved": "17%"}}}, "atoms_in_the_cell": {"Ge": 2, "Hf": 3, "O": 70, "Ta": 24}, "density_g_per_cm3": 7.467, "youngs_modulus_gpa": 88.432, "mean_coordination": 5.793, "mean_bond_length_angstrom": 1.98, "formation_energy_ev_per_atom": -3.003, "bulk_modulus_gpa": 68.024, "shear_modulus_gpa": 34.454, "failures": [], "structure_from_the_learned_potential": {"cubic_cell_side_angstrom": 11.14, "positions_angstrom": {"Ge": [[5.889, 0.803, 4.319], [4.773, 5.895, 3.546]], "Hf": [[8.929, 10.78, 8.433], [2.593, 9.159, 6.888], [1.28, 5.625, 2.832]], "O": [[4.439, 0.363, 3.452], [9.011, 2.915, 2.063], [1.158, 3.282, 0.069], [2.982, 1.622, 5.471], [1.522, 2.978, 6.839], [7.019, 4.648, 0.404], [3.481, 4.972, 6.78], [9.125, 8.342, 8.678], [1.968, 10.248, 2.786], [8.859, 7.138, 6.071], [10.265, 3.675, 7.727], [9.481, 3.566, 10.428], [2.651, 4.513, 1.798], [5.241, 9.393, 9.437], [5.893, 0.604, 8.858], [7.756, 4.718, 4.382], [6.165, 7.39, 7.878], [0.169, 9.413, 0.596], [5.405, 10.198, 0.92], [3.555, 10.913, 7.704], [6.25, 7.135, 10.747], [1.685, 4.355, 4.684], [6.561, 2.367, 4.244], [1.224, 1.112, 9.143], [10.501, 5.896, 3.943], [2.336, 2.059, 2.617], [4.648, 5.677, 8.868], [2.494, 1.005, 0.3], [0.883, 6.691, 1.239], [5.442, 6.635, 4.991], [6.991, 10.776, 3.552], [7.894, 3.124, 6.807], [7.971, 10.196, 10.298], [4.8, 8.949, 6.526], [5.023, 2.951, 6.448], [10.13, 3.456, 4.89], [0.563, 0.608, 4.471], [0.34, 7.505, 9.956], [2.858, 8.441, 1.704], [11.107, 4.106, 2.248], [6.527, 3.412, 9.148], [6.02, 5.089, 6.881], [8.379, 5.495, 8.491], [1.057, 7.612, 3.887], [3.555, 2.503, 8.33], [7.381, 9.815, 7.505], [10.553, 10.322, 9.512], [0.563, 8.62, 6.359], [4.704, 8.697, 3.56], [3.173, 6.504, 3.289], [7.179, 8.238, 2.107], [2.162, 9.657, 10.246], [4.516, 4.243, 4.228], [5.829, 6.001, 2.225], [4.829, 2.814, 1.58], [0.171, 5.966, 6.457], [10.045, 9.105, 4.559], [3.046, 7.513, 5.635], [6.687, 1.441, 0.103], [8.683, 1.55, 8.844], [3.346, 7.11, 10.715], [3.424, 7.728, 8.119], [10.825, 1.093, 0.576], [1.217, 10.889, 6.936], [8.845, 7.45, 0.176], [8.734, 5.699, 2.104], [2.683, 9.964, 5.02], [5.803, 0.41, 5.997], [9.641, 0.003, 6.581], [4.249, 3.539, 10.425]], "Ta": [[2.731, 8.54, 3.644], [2.302, 1.268, 7.642], [9.306, 4.319, 3.266], [10.645, 7.378, 5.192], [2.444, 0.595, 3.754], [4.555, 6.765, 6.674], [3.231, 3.569, 5.486], [5.991, 9.535, 2.564], [4.8, 7.483, 9.636], [8.051, 7.13, 7.749], [6.696, 3.744, 5.606], [10.994, 10.437, 5.59], [6.283, 10.86, 10.468], [10.552, 2.928, 0.714], [5.933, 3.178, 0.135], [1.082, 11.137, 10.726], [8.65, 3.411, 8.676], [0.123, 4.124, 6.184], [5.6, 10.392, 7.423], [2.911, 2.925, 0.916], [4.888, 3.907, 8.254], [7.365, 6.498, 1.105], [1.804, 8.012, 0.249], [10.103, 8.553, 10.459]]}}, "structure_relaxed_by_dft": {"cubic_cell_side_angstrom": 11.096, "positions_angstrom": {"Ge": [[5.903, 0.839, 4.344], [4.739, 5.793, 3.57]], "Hf": [[8.942, 10.754, 8.304], [2.543, 9.132, 6.908], [1.322, 5.504, 2.82]], "O": [[4.472, 0.348, 3.458], [8.912, 2.888, 1.922], [1.213, 3.239, 0.029], [3.032, 1.571, 5.474], [1.343, 2.905, 6.626], [7.055, 4.67, 0.37], [3.54, 5.088, 6.867], [9.059, 8.316, 8.552], [2.017, 10.214, 2.749], [8.786, 7.072, 5.99], [10.235, 3.743, 7.53], [9.536, 3.542, 10.305], [2.698, 4.466, 1.75], [5.226, 9.404, 9.437], [5.765, 0.682, 8.938], [7.725, 4.759, 4.299], [6.118, 7.446, 7.9], [0.107, 9.348, 0.587], [5.497, 10.178, 0.981], [3.456, 10.936, 7.732], [6.121, 7.223, 10.905], [1.788, 4.357, 4.698], [6.591, 2.394, 4.222], [1.203, 1.151, 9.153], [10.576, 5.566, 4.178], [2.382, 2.041, 2.573], [4.764, 5.645, 9.055], [2.516, 0.946, 0.28], [0.793, 6.542, 1.23], [5.424, 6.676, 4.947], [7.012, 10.714, 3.677], [7.847, 3.195, 6.739], [8.024, 10.125, 10.218], [4.725, 9.004, 6.532], [5.087, 2.988, 6.497], [9.982, 3.238, 4.791], [0.581, 0.657, 4.386], [0.228, 7.449, 9.894], [2.705, 8.327, 1.697], [11.071, 4.003, 2.237], [6.587, 3.396, 9.108], [6.051, 5.193, 6.887], [8.356, 5.475, 8.505], [0.998, 7.478, 3.846], [3.327, 2.774, 7.985], [7.288, 9.906, 7.502], [10.557, 10.287, 9.422], [0.521, 8.598, 6.336], [4.616, 8.69, 3.536], [3.164, 6.45, 3.277], [7.171, 8.154, 2.266], [2.111, 9.551, 10.17], [4.534, 4.215, 4.401], [5.838, 5.86, 2.275], [4.881, 2.82, 1.493], [0.19, 6.008, 6.516], [10.032, 9.033, 4.479], [3.007, 7.53, 5.614], [6.833, 1.417, 0.138], [8.703, 1.542, 8.708], [3.243, 7.05, 10.657], [3.411, 7.692, 8.11], [10.797, 1.045, 0.593], [1.118, 10.868, 6.921], [8.732, 7.454, 0.16], [8.811, 5.735, 2.146], [2.536, 9.919, 5.018], [5.704, 0.505, 6.027], [9.573, 11.073, 6.426], [4.311, 3.312, 10.249]], "Ta": [[2.68, 8.476, 3.625], [2.155, 1.269, 7.586], [9.247, 4.197, 3.209], [10.624, 7.306, 5.204], [2.479, 0.602, 3.75], [4.571, 6.828, 6.635], [3.216, 3.506, 5.761], [6.005, 9.501, 2.65], [4.758, 7.486, 9.671], [7.985, 7.054, 7.679], [6.646, 3.838, 5.538], [10.96, 10.393, 5.456], [6.332, 10.805, 10.462], [10.552, 2.891, 0.658], [6.05, 3.131, 0.07], [1.067, 11.036, 10.692], [8.702, 3.428, 8.538], [0.072, 4.197, 5.889], [5.507, 10.46, 7.471], [2.956, 2.847, 0.883], [4.9, 3.938, 8.301], [7.353, 6.46, 1.181], [1.668, 7.88, 0.224], [9.962, 8.558, 10.373]]}}, "run_times": ["melt and quench on the learned potential PET-MAD-S 1.6 (with VASP's single points, to correct its pressure), 6 runs (99 to 102 atoms): 5,932 to 11,822 s each on 4 vCPUs (AMD EPYC).", "r²SCAN+rVV10 relaxation in VASP, 6 runs (99 to 102 atoms): 1,442 to 4,639 s each on 16 vCPUs (AMD EPYC, Intel Xeon).", "r²SCAN response to a field in VASP, 4 runs (99 to 102 atoms): 1,352 to 2,420 s each on 16 vCPUs (AMD EPYC, Intel Xeon).", "r²SCAN+rVV10 force constants in VASP, 4 runs (99 to 102 atoms): 958 to 1,081 s each on 16 vCPUs (AMD EPYC, Intel Xeon).", "r²SCAN+rVV10 elastic constants in VASP, 6 runs (99 to 102 atoms): 1,485 to 2,309 s each on 16 vCPUs (AMD EPYC, Intel Xeon).", "HSE06 levels in VASP, 4 runs (99 to 102 atoms): 262 to 393 s each on 16 vCPUs (AMD EPYC, Intel Xeon).", "r²SCAN optical spectrum in VASP, 4 runs (99 to 102 atoms): 606 to 2,046 s each on 16 vCPUs (AMD EPYC, Intel Xeon)."]}